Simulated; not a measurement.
{"material": "amorphous Ge₄₉S₃₇Se₁₄", "family": "infrared chalcogenide glasses", "design": {"base": "Ge", "second": "S", "second_percent": 37, "third": "Se", "third_percent": 14, "fourth": null, "fourth_percent": 0}, "nominal_atomic_percent": {"Ge": 49.0, "S": 37.0, "Se": 14.0}, "method": "A learned potential (a NEP) cooled 6 melts of about 100 atoms (starting temperature 1200 K) at 0.7 K/ps, under 0.3 GPa, and another, PET-MAD, annealed them. r²SCAN+rVV10 then relaxed each glass's atoms and volume at 0 K. The melts were cooled under a load, which was chosen to bring six trial glasses near their measured densities. So fast a quench leaves more disorder than a real glass has, and the composition may really crystallise or unmix. VASP then calculated the cells in r²SCAN+rVV10 at one k-point, without spin. A cell counts as relaxed if no force is over 0.15 eV/Å. A learned potential proposes how the ions follow a strain or a field, and directions in which it slides are pinned. That can leave one cell's modulus a fifth too high. The moduli are Voigt's averages, an upper bound. Neighbours are counted within 0.4 Å of the sum of their covalent radii but not across four-membered rings, and their means are over the atoms. The mean bond length averages each kind of bond's median. The formation energy is from the elements' crystals and molecules, whose runs had their own cutoff and k-meshes, with no correction. The electrons' responses are plain r²SCAN's. The spectrum is of independent electrons on a finer mesh, with the empty bands raised by HSE06's shift. Tauc's line is fitted where α is 100,000 to 400,000 per cm. The index is at 1550 nm, from that spectrum alone. The index leaves out the defects' absorption, below the Tauc gap or under 0.25 eV in r²SCAN. A nearly gapless cell's index can be a fifth from the others'.", "check_against_measurements": {"summary": "Against measurements on chalcogenide films and glasses, this method's mean error, and its root-mean-square error in a change, were: density 3% low and 4% (32 cases, and 1 with no value); Young's modulus 14% low and 20% (32 cases); index 7% high and 11% (18 cases); dielectric constant κ 4% high and 24% (8 cases, and 2 with no value); Tauc gap 22% low and 29% (27 cases). Over amorphous materials of all sorts, they were 1% high and 2% for 50 bond lengths, and 1% high and 13% for 53 coordination numbers. Between like materials the Tauc gap did no better than predicting no change. There were too few cases to judge dielectric constant κ. No formation energy or thermal conductivity was compared.", "properties": {"density": {"bar": "met", "least_change_taken_as_resolved": "10%"}, "Young's modulus": {"bar": "missed, with an error in a change of 20%, against a bar of 13% and 44% for predicting no change", "least_change_taken_as_resolved": "22%"}, "refractive index": {"bar": "missed, with an error in a change of 11%, against a bar of 3.5% and 22% for predicting no change", "least_change_taken_as_resolved": "13%"}, "mean bond length": {"bar": "missed, with an error in a change of 2.7% among films, against a bar of 2% and 22% for predicting no change", "least_change_taken_as_resolved": "4%"}, "mean coordination number": {"bar": "missed, with an error in a change of 13% (15% among films), against a bar of 10% and 69% for predicting no change", "least_change_taken_as_resolved": "17%"}}, "failed": {"Tauc gap, between like materials": "an error in a change of 29%, against a bar of 9% and 24% for predicting no change"}}, "remarks": ["Tauc's line is fitted to the cells' mean r²SCAN spectrum of independent electrons, raised by that much, where α is 100,000 to 400,000 cm⁻¹."], "density_g_per_cm3": {"mean": 3.964, "standard_error": 0.015, "cells": 6}, "youngs_modulus_gpa": {"mean": 32.613, "standard_error": 1.115, "cells": 6}, "refractive_index": {"mean": 3.206, "standard_error": 0.012, "cells": 4}, "static_dielectric_constant": {"mean": 17.758, "standard_error": 0.584, "cells": 3}, "tauc_gap_ev": {"mean": 0.945, "standard_error": 0.024, "cells": 4}, "mean_coordination": {"mean": 2.967, "standard_error": 0.019, "cells": 6}, "mean_bond_length_angstrom": {"mean": 2.399, "standard_error": 0.011, "cells": 6}, "formation_energy_ev_per_atom": {"mean": -0.156, "standard_error": 0.003, "cells": 6}, "reuss_lower_bound_on_youngs_modulus_gpa": 30.711, "neighbours": {"Ge": {"Ge": {"number": 1.075, "median_distance_angstrom": 2.554}, "S": {"number": 1.796, "median_distance_angstrom": 2.324}, "Se": {"number": 0.694, "median_distance_angstrom": 2.474}}, "S": {"Ge": {"number": 2.378, "median_distance_angstrom": 2.324}}, "Se": {"Ge": {"number": 2.429, "median_distance_angstrom": 2.474}}}, "spectrum": {"note": "Near and below the gap it includes the defect states that so fast a quench leaves.", "photon_energy_ev": [0.4, 0.9, 1.4, 1.9, 2.4, 2.9, 3.4, 3.9], "epsilon_2": [0.0, 1.069, 2.271, 4.108, 5.624, 6.736, 7.889, 9.067]}, "notes_on_the_results": {"remarks": ["Cell 4 gave no response to a field. Its ε∞ was very uneven or far too large, as a level in the gap can make it, and is left out.", "HSE06's highest filled and lowest empty levels at Γ, which may be a defect's, lie 0.97, 1.01, 1.20, 0.61 eV apart in the cells. It puts the six levels on each side of the gap 0.40 eV further apart, on average, than r²SCAN does.", "The cells' own indices are 3.195, 3.230, 3.222, 3.178, and those cells' mean density is 3.963 g/cm³."]}, "run_times": ["melt and quench on a learned NEP in LAMMPS, and an anneal on PET-MAD-S 1.6, 6 runs (100 atoms): 1,280 to 1,646 s each on 4 vCPUs (AMD EPYC).", "r²SCAN+rVV10 relaxation in VASP, 6 runs (100 atoms): 372 to 916 s each on 16 vCPUs (AMD EPYC, Intel Xeon).", "r²SCAN response to a field in VASP, 4 runs (100 atoms): 1,405 to 1,769 s each on 16 vCPUs (AMD EPYC, Intel Xeon).", "r²SCAN+rVV10 force constants in VASP, 4 runs (100 atoms): 434 to 777 s each on 16 vCPUs (AMD EPYC, Intel Xeon).", "r²SCAN+rVV10 elastic constants in VASP, 6 runs (100 atoms): 632 to 1,196 s each on 16 vCPUs (AMD EPYC, Intel Xeon).", "HSE06 levels in VASP, 4 runs (100 atoms): 108 to 190 s each on 16 vCPUs (AMD EPYC, Intel Xeon).", "r²SCAN optical spectrum in VASP, 4 runs (100 atoms): 344 to 736 s each on 16 vCPUs (AMD EPYC, Intel Xeon)."]}